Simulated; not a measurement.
{"formula": "Ca4Pd2Pt", "space_group": "R-3m", "property": "plasma frequency and Fermi velocity", "method": {"name": "r²SCAN", "program": "The DFT code and BoltzTraP2 26.3.1", "known_error": "In our tests on 28 metals, its plasma frequencies missed the measured ones by 13% in the median and were mostly too high, most of all in the magnets Fe and FeSn, at 1.7 and 2.6 times the measured."}, "notes": ["BoltzTraP2 interpolated the bands from 396 irreducible k-points. The sums over the Fermi surface are at 300 K, without spin–orbit coupling. The plasma frequency is Drude's, unscreened. All electrons are taken to have one mean free path λ, which isn't calculated. Correlations that make electrons heavier are left out."], "values": {"plasma_frequency_eV": 3.22, "rms_fermi_velocity_1e5_m_per_s": 4.48, "resistivity_times_mean_free_path_1e-16_ohm_m2": 21.8, "lowest_plasma_frequency_eV": 3.2, "highest_plasma_frequency_eV": 3.27, "resistivity_times_mean_free_path_along_best_axis_1e-16_ohm_m2": 21.2, "resistivity_times_mean_free_path_along_worst_axis_1e-16_ohm_m2": 22.2}, "structure": {"cell": {"a": 4.937, "c": 24.362}, "sites": [["Ca", "6c", 0, 0, 0.1233], ["Ca", "6c", 0, 0, 0.3734], ["Pd", "6c", 0, 0, 0.2511], ["Pt", "3a", 0, 0, 0]], "relaxed_in": "r²SCAN", "starting_structure": "a calculated one from the Alexandria database"}, "ground_state": {"method": "r²SCAN", "program": "dft", "energy_above_hull_meV_per_atom": 53, "magnetic_order": "none"}, "notes_on_the_results": {"notes": ["The plasma frequency is 3.20 eV in the ab plane and 3.27 along c, with a root mean square of 3.22. On their own k-mesh, these sums have 0.49 states per eV and atom at the Fermi level.", "The resistivity times λ is 22.2 × 10⁻¹⁶ Ω m² in the ab plane and 21.2 along c, with a harmonic mean of 21.8."]}, "run_times": {"this_property": ["r²SCAN single point with band energies, 2 runs (7 atoms, 256 k-points): 14 s (bands at 132 k-points) and 18 s (bands at 58 k-points) on 4 vCPUs.", "r²SCAN single point with band energies, 3 runs (7 atoms, 256 k-points): from 8 s to 9 s (both of those: bands at 320 k-points) on 16 vCPUs (AMD EPYC), summing to 26 s.", "BoltzTraP2, band interpolation and Boltzmann transport, 3 runs (7 atoms): from 3 s (3 bands, 58 irreducible k-points) to 4 s (4 bands, 396 irreducible k-points) on 4 vCPUs (Intel Xeon), summing to 10 s.", "Together these used 9.7 vCPU-minutes."]}}